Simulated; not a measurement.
{"formula": "SrCaPd2", "space_group": "Fm-3m", "property": "optical response and colour of a metal", "method": {"name": "r²SCAN", "program": "dft", "known_error": "In our tests on 21 metals, its reflectance near 633 nm missed the measured one by 4 percentage points in the median, but by 19 to 28 in copper, TiN and AuAl₂, and in an earlier test by 38 in VN."}, "notes": ["The spectrum is that of independent particles, without local fields or spin–orbit coupling. The free electrons' damping isn't calculated, but taken as 0.1 eV. The transitions between bands are smeared by 0.1 eV, and their lifetimes, which would smooth peaks and dips, are left out.", "A reflectance is a flat surface's at normal incidence, and the colour is that of its mirror reflection in daylight. They and ε are means over polarisations. The film is free-standing and has that mean ε, and the sunlight is AM1.5G. The sphere is far smaller than the wavelength, and a value for a range is a mean over photon energy.", "The lowest plasmon is taken as the first energy at which ε₁ rises through zero with an ε₂ under 2, or under 5 if that zero is sharp. The strongest peak of energy loss can lie far higher. Over 8 eV ε₁ often grazes zero, so the plasmon can be many eV wide, and another zero could have counted. Its energy hasn't been tested against measurement."], "values": {"unscreened_plasma_energy_of_free_electrons_eV": 3.96, "lowest_plasmon_eV": 9.53, "interband_onset_eV": null, "reflectance_percent": {"450 nm": 48, "550 nm": 63, "633 nm": 69, "650 nm": 70}, "permittivity_at_633_nm": {"ε1": -11, "ε2": 11}, "interband_ε2": {"0.5 eV": 25, "0.75 eV": 32, "1 eV": 43, "1.25 eV": 37, "1.5 eV": 25, "2 eV": 9.8, "3 eV": 5.4, "5 eV": 3.7}, "plasmonic_quality_−ε1/ε2_at_633_nm": 1.0, "colour_CIELAB": {"L*": 83, "a*": 1, "b*": 14, "C*": 14}, "sunlight_absorbed_by_an_opaque_piece_percent": 37, "daylight_through_a_10_nm_film_percent": 43, "absorption_of_a_small_sphere_in_water_um2_per_um3": {"400 to 700 nm": 35, "700 to 1350 nm": 4.5}, "mean_interband_ε2_from_800_to_2500_nm": 34}, "structure": {"cell": {"a": 7.219}, "sites": [["Sr", "4a", 0, 0, 0], ["Ca", "4b", 0.5, 0.5, 0.5], ["Pd", "8c", 0.25, 0.25, 0.25]], "relaxed_in": "r²SCAN", "starting_structure": "a calculated one from the Alexandria database"}, "ground_state": {"method": "r²SCAN", "program": "dft", "energy_above_hull_meV_per_atom": 70, "magnetic_order": "none"}, "notes_on_the_results": {"notes": ["The mean ε₁ first rises through zero at 0.65 eV, but with an ε₂ of 36 that is too damped to count as a plasmon. The lowest zero that is sharp, or has little loss, is the plasmon at 9.53 eV.", "Up to 8 eV, the mean ε₂ of the transitions between bands has local peaks of 47 at 1.1 eV, 4.4 at 5.2 eV and 6.1 at 6.5 eV. It is already over 1 at 0.3 eV, the lowest energy that is looked at, so no onset is given. A clear window, in which it stays under 1 just above the plasmon, is looked for only where the plasmon lies under 5 eV.", "Between 0.5 and 5 eV, a small sphere of it in water absorbs with its most prominent peak at 4.20 eV, where its cross-section for each volume is 76 μm² per μm³ and ε is −0.63 + 3.5i. The sphere's plasmon needs ε₁ near −3.5 and a small ε₂.", "The remaining notes are on the crystal's structure and ground state.", "Another structure of this formula, one from Alexandria in space group Amm2, lies 54 meV per atom below the crystal."]}, "run_times": {"this_property": ["r²SCAN single point with independent-particle optics (4 atoms, 9×9×9 k-mesh, 76 bands, k·p interpolation between the k-points): 33 s on 4 vCPUs (Intel Xeon)."]}}